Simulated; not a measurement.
{"formula": "NpPo", "space_group": "R-3m", "property": "relaxed structure and formation energy", "method": {"name": "r²SCAN+rVV10", "program": "dft", "known_error": "On compounds of Pa to Cm in our tests, with or without rVV10, it missed over 50 measured formation enthalpies by 0.07 to 0.08 eV per atom and 147 volumes by 2.2% on average."}, "notes": ["Three compounds that might be among its lowest competing phases, Np₅Po₃ (structure by analogy, space group P6_3/mcm, with 16 atoms in its primitive cell), Np₃Po₄ (structure by analogy, space group I-43d, with 14 atoms in its primitive cell) and Np₂Po₃ (structure by analogy, space group I-42d, with 40 atoms in its primitive cell), went uncalculated, so the energy above the hull may be too low.", "DFT took every step of the relaxation. No distortion of lower symmetry was looked for, except any that an order of spins or orbitals brings, so the crystal may be unstable against one.", "The values with spin–orbit coupling rest on a further run, with no atom moved and the spins started along c. All the others leave it out. With Pa to Cm we haven't tested the coupling's effect on the formation energy against measurement, and it can differ much between functionals and between programs.", "The hull is built from a list of measured and predicted phases of these elements, in the same method. Most of those were relaxed by a learned potential and then loosely by DFT, which in a few left the potential's cell as it was.", "In our tests the cohesive energies of Th to Cm missed by up to 1 eV per atom.", "Without spin–orbit coupling, which lowers free atoms of Tl, Pb, Bi and Po, the cohesive energy is too high.", "The density takes Po's mass number as 209.", "The states at the Fermi level are averaged over about 0.1 eV.", "Nearly all the compounds of Po from which the hull is built are copies of like elements' compounds, so a missing competing phase is likelier than usual.", "A partly filled 5f shell has several states in r²SCAN, and a calculation can end in one that is up to 0.1 eV per atom above the lowest, with another gap and another ranking of the magnetic orders. In our tests, r²SCAN's volumes for metals with moments on uranium, plutonium or americium ran from 6% too small to 15% too large. An order of the 5f electrons can distort a crystal far more here than it really does: in our tests it strained a cubic one by 3.5%.", "The moments on neptunium are the spins alone, without the orbital moment, which opposes the spin and is usually as large or larger. The real moments on neptunium, and their order, may be quite different, and in many such metals they vanish.", "DFT can miss strong correlation in the 5f bands of neptunium, so the real states at the Fermi level may be quite different.", "r²SCAN+rVV10 can give a metal moments that are too large, or that the real one lacks, and can choose the wrong order."], "caution": "Some of these results are doubtful; see the notes after them.", "values": {"formation_energy_eV_per_atom": -0.848, "energy_above_hull_meV_per_atom": 11, "cohesive_energy_eV_per_atom": 4.53, "band_gap_eV": 0.0, "states_at_fermi_level_per_eV_per_atom": 0.92, "unenhanced_sommerfeld_coefficient_mJ_per_K2_per_mol_of_atoms": 2.17, "density_g_per_cm3": 11.07, "volume_Å3_per_atom": 33.47, "magnetic_order": "antiferromagnetic", "kind_of_order_is_decided_in_this_method": true, "net_moment_μB_per_formula_unit": 0.0, "formation_energy_with_spin_orbit_eV_per_atom": -0.636, "band_gap_with_spin_orbit_eV": 0.0, "states_at_fermi_level_with_spin_orbit_per_eV_per_atom": 0.86, "dimensions_of_bonding": 3, "is_polar": false, "nearest_neighbours_Å": {"Np–Po": 3.23}, "neighbours": {"Np": "6 Po at 3.23 Å [octahedron]", "Po": "6 Np at 3.23 Å [octahedron]"}, "lowest_mixture_of_other_formulas": [{"formula": "Np5Po6", "space_group": "C2/m", "share_of_atoms": 0.917, "formation_energy_eV_per_atom": -0.937, "structure_is_by_analogy": true}, {"formula": "Np", "share_of_atoms": 0.083}], "energy_above_that_mixture_meV_per_atom": 11}, "structure": {"cell": {"a": 4.46, "c": 11.658}, "sites": [["Np", "3a", 0, 0, 0], ["Po", "3b", 0, 0, 0.5]], "relaxed_in": "r²SCAN+rVV10", "before_relaxation": {"source": "a guess, made by putting other elements into another crystal's structure, with its cell estimated from like compounds, by learned potentials and a fit to DFT's volumes", "space_group": "Fm-3m", "cell": {"a": 6.406}, "sites": [["Np", "4a", 0, 0, 0], ["Po", "4b", 0.5, 0.5, 0.5]]}}, "notes_on_the_results": {"notes": ["The crystal's relaxation began in space group Fm-3m with 2 atoms in the primitive cell, and didn't keep that symmetry.", "The formation energy is relative to α-Np and simple cubic Po.", "Another structure of this formula, one built by analogy with a form of NpTe, in space group Fm-3m, is level with the crystal, and has nearly the same volume.", "Polonium and neptunium have no stable isotopes, so this crystal is radioactive."]}, "run_times": {"relaxation_and_ground_state": ["r²SCAN+rVV10 single point, 6 runs (spin-polarised): from 16 s (2 atoms, 9×9×9 k-mesh, light settings) to 59 s (4 atoms, 512 k-points, light settings) on 4 vCPUs (Intel Xeon), summing to 3.2 min.", "r²SCAN+rVV10 single point (8 atoms, 256 k-points, spin-polarised, light settings): 22 s on 16 vCPUs (Intel Xeon).", "r²SCAN+rVV10 relaxation (2 atoms, 11×11×11 k-mesh, spin-polarised, 6 steps): 57 s on 4 vCPUs (Intel Xeon).", "r²SCAN+rVV10 relaxation, 6 runs (spin-polarised): from 31 s (2 atoms, 15×15×15 k-mesh, 6 steps) to 13 min (4 atoms, 1,728 k-points, 24 steps) on 16 vCPUs (Intel Xeon), summing to 23 min.", "r²SCAN+rVV10 single point with band energies (4 atoms, 1,728 k-points, bands at 180 k-points, spin-polarised): 41 s on 16 vCPUs (Intel Xeon).", "r²SCAN+rVV10 single point with density of states (4 atoms, 1,323 k-points, spin-polarised): 40 s on 16 vCPUs (Intel Xeon).", "r²SCAN+rVV10+SOC single point with density of states (4 atoms, 1,323 k-points): 3.3 min on 16 vCPUs (Intel Xeon).", "Together these used 7.8 vCPU-hours."]}}